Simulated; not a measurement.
{"material": "amorphous TiO₂", "defect": "Ce in place of Ti", "method": "These results are calculated by density functional theory, in the hybrid HSE06 unless a key names another functional. The film is modelled by 6 periodic cells, with no surface, which were chosen from 8 for a low energy and a wide gap. First the learned potential PET-MAD-S 1.6 quenched them from the melt at about 50 K/ps, with springs to keep hot anions from pairing. r²SCAN then aged each by keeping whichever of over 100 local disturbances lowered it, and r²SCAN+rVV10 relaxed it to zero stress. Plain r²SCAN then relaxed its atoms once more. Each site is a random Ti atom of a cell. The film only relaxes about the defect, and isn't melted or annealed with it, so an impurity that was there during growth may be bonded otherwise. Our plane-wave PAW DFT code relaxed each charge at fixed volume and spin, first in r²SCAN (500 eV) from distorted starts and from the neighbouring charges' structures, and then in HSE06 (450 eV) from the best of those, at Γ. Spin–orbit coupling and zero-point motion are left out. Charged cells have Kumagai and Oba's correction, and vertical levels that of Gake et al., both in our own code, with the film's dielectric constants from perturbation theory in r²SCAN, at Γ in one to three of its cells.", "known_error": "In our tests, mostly on vacancies, H and main-group guests in oxides and nitrides, a site's thermodynamic level in HSE06 moved by 0.05 eV in VASP at the same structures (root mean square), by 0.2 in a cell four times as large, and by 0.2 with 60% more starts, which moved a mean of six sites by 0.1. Most hardly moved, and a few by 1 eV or more. Those starts moved HSE06's vertical levels by 0.4 eV, and formation energies in both HSE06 and r²SCAN by 0.2, apart from two sites in Si₃N₄. Where we compared them, HSE06's gaps of such cells lay from about 1.5 eV under measured ones (SiO₂ and AlN) to about 1 over (Nb₂O₅), so whether a level near an edge is in a real film's gap isn't settled.", "check_against_measurements": "In HSE06, eleven vertical levels in amorphous oxides were 0.9 eV from measured absorption, photoemission and detrapping energies (root mean square), which misses our bar of 0.6, though an absorption also has the attraction that these leave out. The error in a change was 1.2 eV, against 2.1 for predicting none. HSE06's thermodynamic levels in two silicate glasses failed against redox potentials in melts: under 80% of pairs were in order, and changes were worse than predicting none. A melt compensates each charge and these cells don't, and the errors follow the defect's charge, by about 1 eV for each unit.", "definitions": "A level is the Fermi level at which two relaxed charges are equal in energy, whatever barrier lies between them. A vertical level keeps the atoms of its first charge, and has no attraction between electron and hole. Each method's edges are its own highest filled and lowest empty levels of the same cell with nothing added. They can be tail states, and they and the film's own traps can lie on the miscoordinated atoms that a fast quench leaves. U is the level at which a charge gains an electron less that at which it loses one. It is given only at sites where every carrier is on or beside the defect, and the spin on the Ce changes in both steps with no bond between anions made or broken, so its mean needn't be the difference of the mean levels. A carrier counts as spread if under about half of it lies in a sphere of 15 atoms' volume. So small a cell can't hold a shallow, hydrogen-like state. A state with no unpaired electron is spin-restricted. Each method has its own state of each charge, which is the lowest that it found, except that one with a spread carrier has to be 0.7 eV lower to count, and one with a carrier trapped elsewhere 0.5 eV. Charges that weren't tried can be lower, as the film itself can trap further carriers. A bond is any contact within 0.45 Å of the covalent radii's sum that no third atom bridges at over 80°. Formation energies have the Fermi level at the method's own valence edge, and exchange atoms with fcc Ce and ω-Ti. They leave out what the glass itself gained, where undoing the defect shows a gain. If the Ce held all the change, its formal valence would be the charge plus 4. An atom's spin or share is that in its Voronoi cell.", "charges_tried": ["+1", "0", "−1"], "site": "2 of 6", "place_angstrom": [8.73, 5.3, 2.02], "bonds_of_the_Ti_that_was_there_in_r2scan": "O at 1.82, O at 1.92, O at 1.93, O at 1.96, O at 2.07, O at 2.08 Å", "the_host_cells_atoms_by_number_of_bonds_in_r2scan": {"O": {"2": 16, "3": 46, "4": 10}, "Ti": {"5": 8, "6": 26, "7": 2}}, "structure_before_relaxing_made_from_the_r2scan_host": {"lattice_angstrom": [[10.793, -0.065, -0.27], [-0.067, 10.968, -0.284], [-0.276, -0.288, 10.715]], "positions_angstrom": {"O1": [7.68, 6.9, 1.8], "O2": [7.91, 8.21, 5.47], "O3": [10.62, 1.47, -0.19], "O4": [2.48, 8.18, 9.56], "O5": [7.06, 0.1, 5.81], "O6": [9.34, 9.24, 10.44], "O7": [0.48, 2.34, 2.52], "O8": [8.64, 2.74, 4.87], "O9": [9.69, 10.28, 5.7], "O10": [10.11, 0.92, 4.14], "O11": [2.57, 9.88, 7.36], "O12": [8.84, 8.46, 7.78], "O13": [8.07, 4.98, 10.7], "O14": [4.33, 8.24, 6.93], "O15": [4.32, 9.82, 9.29], "O16": [4.97, 2.05, 4.67], "O17": [9.86, 8.01, 3.84], "O18": [8.25, 10.81, 8.24], "O19": [2.88, 0.3, 4.16], "O20": [3.62, 3.24, 7.32], "O21": [2.43, 6.11, 8.13], "O22": [8.29, 9.58, 2.93], "O23": [10.29, 6.23, 5.7], "O24": [3.7, 8.66, 4.06], "O25": [3.19, 6.56, 1.28], "O26": [7.42, 1.4, 3.32], "O27": [0.3, 3.58, 5.52], "O28": [8.16, 3.48, 1.76], "O29": [2.38, 2.29, 10.95], "O30": [8.43, 4.74, 6.47], "O31": [6.6, 2.62, 6.76], "O32": [1.12, 6.57, 0.01], "O33": [5.7, 4.17, 8.3], "O34": [7.05, 7.51, 9.61], "O35": [1.03, 5.68, 3.93], "O36": [1.36, 1.11, 6.26], "O37": [6.39, 9.19, 7.71], "O38": [5.96, 7.65, 3.84], "O39": [5.81, 10.2, 2.46], "O40": [5.01, 2.38, 9.98], "O41": [9.69, 2.17, 7.36], "O42": [9.18, 0.67, 1.75], "O43": [7.97, 2.4, 9.58], "O44": [7.0, 10.34, -0.1], "O45": [4.77, 6.48, 9.31], "O46": [5.75, 0.61, 8.55], "O47": [2.72, 3.16, 4.46], "O48": [0.59, 8.34, 7.14], "O49": [8.39, 5.83, 3.86], "O50": [1.73, 4.38, 1.92], "O51": [5.93, 4.85, 0.42], "O52": [4.22, 0.58, 0.74], "O53": [0.42, 10.17, 2.49], "O54": [2.4, 7.18, 5.72], "O55": [1.58, -0.3, 0.36], "O56": [0.13, 0.1, 8.54], "O57": [4.55, 3.57, 2.22], "O58": [5.46, 7.79, 1.02], "O59": [10.3, 5.99, 1.4], "O60": [1.02, 9.45, 4.84], "O61": [9.71, 6.04, 8.53], "O62": [3.93, 5.65, 4.1], "O63": [3.25, 9.34, 1.69], "O64": [4.84, 5.87, 6.65], "O65": [3.21, 4.57, 9.9], "O66": [4.19, 0.79, 6.79], "O67": [9.92, 4.03, 3.16], "O68": [1.45, 7.81, 3.03], "O69": [10.62, 3.69, 10.07], "O70": [6.11, 4.32, 4.86], "O71": [7.11, 6.44, 7.26], "O72": [6.73, 1.64, 0.95], "Ti73": [6.8, 1.71, 5.08], "Ti74": [9.37, 1.26, 8.88], "Ti75": [3.12, 1.49, 5.43], "Ti76": [2.88, 6.72, -0.52], "Ti77": [1.0, 2.9, 0.78], "Ti78": [0.69, 7.38, 4.84], "Ti79": [9.46, 4.66, 4.98], "Ti80": [4.55, 10.14, 7.52], "Ti81": [5.34, 11.38, 10.14], "Ti82": [0.75, 10.3, 6.89], "Ti83": [3.88, 4.9, 8.06], "Ti84": [4.17, 7.09, 5.09], "Ti85": [10.0, 9.93, 3.7], "Ti86": [7.85, 7.73, 3.62], "Ti87": [5.73, 7.37, 8.01], "Ti88": [4.15, 3.65, 0.41], "Ti89": [9.19, 2.19, 3.0], "Ti90": [4.51, 3.84, 3.96], "Ti91": [1.5, 6.31, 1.97], "Ti92": [8.02, 9.75, 6.44], "Ti93": [6.54, 4.63, 6.6], "Ti94": [3.15, 10.07, -0.01], "Ti95": [9.02, 6.75, 7.08], "Ti96": [10.62, 10.78, 0.53], "Ti97": [1.13, 3.84, 3.64], "Ti98": [7.22, 3.37, 0.14], "Ti99": [9.9, 5.3, 10.18], "Ti100": [4.94, 8.68, 2.54], "Ti101": [7.38, 0.04, 2.01], "Ti102": [5.18, 2.3, 7.91], "Ti103": [2.29, 7.95, 7.55], "Ti104": [6.54, 6.63, 0.21], "Ti105": [10.45, 1.89, 5.76], "Ti106": [2.18, 9.62, 3.31], "Ti107": [7.88, 9.18, 9.34], "Ce108": [8.73, 5.3, 2.02]}}, "gap_in_hse06_ev": 4.27, "gap_in_r2scan_ev": 3.01, "levels": [{"charges": "+1/0", "above_valence_edge_in_hse06_ev": 0.96, "below_conduction_edge_in_hse06_ev": 3.31, "above_valence_edge_in_r2scan_ev": 0.25, "notes_on_hse06": ["Here the spin changes on the atoms beside the Ce, and hardly on the Ce itself."]}, {"charges": "0/−1", "above_valence_edge_in_hse06_ev": 3.15, "below_conduction_edge_in_hse06_ev": 1.12, "above_valence_edge_in_r2scan_ev": 2.48}], "vertical_levels": [{"from_charge": "+1", "to_charge": "0", "above_valence_edge_in_hse06_ev": 2.46, "below_conduction_edge_in_hse06_ev": 1.81}, {"from_charge": "0", "to_charge": "−1", "above_valence_edge_in_hse06_ev": 4.05, "below_conduction_edge_in_hse06_ev": 0.22}, {"from_charge": "−1", "to_charge": "0", "above_valence_edge_in_hse06_ev": 2.2, "below_conduction_edge_in_hse06_ev": 2.07}], "states_in_hse06": [{"charge": "+1", "unpaired_electrons": 1, "carriers": "on or beside the defect", "lowest_of_the_charges_tried_at_fermi_levels": "below 0.96 eV", "formation_energy_in_r2scan_ev": 0.06, "correction_included_in_hse06_ev": 0.24, "bonds_of_the_added_Ce": "O at 2.16, O at 2.20, O at 2.21, O at 2.26, O at 2.28, O at 2.37, O at 2.43, O at 2.77 Å", "atoms_with_most_spin": [{"atom": "O13", "spin": 0.82, "from_the_added_atom_angstrom": 2.4, "bonds": "Ti at 1.94, Ti at 2.27, Ce at 2.43 Å"}, {"atom": "O59", "spin": 0.12, "from_the_added_atom_angstrom": 2.2, "bonds": "Ti at 1.95, Ti at 1.98, Ce at 2.16 Å"}], "other_minima": [{"uncorrected_energy_over_this_in_hse06_ev": 0.34, "unpaired_electrons": 1, "carriers": "some trapped elsewhere in the film"}], "unpaired_electrons_tried_in_either_method": [1], "starts": {"HSE06": 3, "r²SCAN": 9}, "largest_force_ev_per_angstrom": 0.028, "relaxed_positions_of_atoms_that_moved_over_0.15_angstrom": {"O1": [7.55, 7.24, 1.74], "O2": [7.67, 8.32, 5.39], "O4": [2.62, 8.12, 9.71], "O13": [8.68, 6.34, 10.47], "O20": [3.61, 3.23, 7.58], "O25": [3.36, 6.79, 1.74], "O28": [8.36, 3.19, 1.59], "O29": [2.05, 2.43, 10.75], "O32": [1.68, 6.37, 0.09], "O34": [6.92, 7.73, 9.45], "O37": [6.32, 9.25, 7.55], "O38": [5.82, 7.48, 3.77], "O39": [5.83, 9.89, 2.27], "O51": [6.97, 5.03, 0.34], "O52": [4.07, 0.78, 0.59], "O58": [5.2, 7.7, 0.71], "O59": [10.57, 6.47, 1.32], "O61": [10.06, 5.95, 8.39], "O65": [3.59, 4.64, 10.21], "O68": [1.45, 7.81, 3.22], "O69": [10.19, 3.96, 10.6], "O72": [6.61, 1.51, 1.04], "Ti76": [3.54, 6.88, -0.16], "Ti77": [0.77, 3.01, 0.87], "Ti83": [3.94, 4.95, 8.21], "Ti88": [3.94, 3.36, 0.42], "Ti91": [1.64, 6.31, 2.14], "Ti98": [7.21, 3.09, 0.15], "Ti99": [10.47, 5.68, 10.13], "Ti100": [4.84, 8.43, 2.48], "Ti104": [6.73, 6.89, 0.12], "Ce108": [8.8, 5.34, 1.8]}}, {"charge": "0", "unpaired_electrons": 0, "lowest_of_the_charges_tried_at_fermi_levels": "above 0.96 eV and below 3.15 eV", "formation_energy_in_r2scan_ev": 0.31, "bonds_of_the_added_Ce": "O at 2.13, O at 2.22, O at 2.22, O at 2.24, O at 2.25, O at 2.29, O at 2.45, O at 3.15 Å", "unpaired_electrons_tried_in_either_method": [0], "starts": {"HSE06": 1, "r²SCAN": 9}, "largest_force_ev_per_angstrom": 0.049, "relaxed_positions_of_atoms_that_moved_over_0.15_angstrom": {"O1": [7.48, 7.26, 1.76], "O2": [7.59, 8.41, 5.36], "O4": [2.62, 8.1, 9.64], "O13": [8.44, 5.87, 10.47], "O20": [3.63, 3.25, 7.56], "O25": [3.37, 6.71, 1.74], "O28": [8.39, 3.19, 1.56], "O29": [2.13, 2.36, 10.79], "O32": [1.59, 6.5, 0.15], "O34": [6.96, 7.7, 9.46], "O38": [5.79, 7.46, 3.79], "O39": [5.85, 9.86, 2.28], "O45": [4.9, 6.43, 9.21], "O49": [8.32, 5.95, 3.96], "O51": [6.69, 4.94, 0.5], "O52": [4.09, 0.67, 0.66], "O58": [5.19, 7.69, 0.67], "O59": [10.54, 6.32, 1.41], "O61": [10.15, 6.16, 8.44], "O62": [3.86, 5.55, 4.22], "O65": [3.51, 4.68, 10.19], "O68": [1.44, 7.8, 3.19], "O69": [10.37, 3.89, 10.4], "O72": [6.6, 1.52, 1.05], "Ti76": [3.47, 6.87, -0.14], "Ti77": [0.81, 2.99, 0.83], "Ti83": [3.95, 4.98, 8.17], "Ti88": [3.95, 3.44, 0.44], "Ti91": [1.62, 6.29, 2.12], "Ti98": [7.17, 3.1, 0.18], "Ti99": [10.27, 5.68, 10.2], "Ti100": [4.86, 8.39, 2.43], "Ti104": [6.73, 6.78, 0.08], "Ce108": [8.69, 5.36, 1.85]}}, {"charge": "−1", "unpaired_electrons": 1, "carriers": "on or beside the defect", "lowest_of_the_charges_tried_at_fermi_levels": "above 3.15 eV", "formation_energy_in_r2scan_ev": 2.79, "correction_included_in_hse06_ev": -0.16, "bonds_of_the_added_Ce": "O at 2.27, O at 2.29, O at 2.33, O at 2.33, O at 2.36, O at 2.39, O at 2.47, O at 2.77 Å", "atoms_with_most_spin": [{"atom": "Ce108", "spin": 0.86}], "unpaired_electrons_tried_in_either_method": [1], "starts": {"HSE06": 1, "r²SCAN": 8}, "largest_force_ev_per_angstrom": 0.04, "relaxed_positions_of_atoms_that_moved_over_0.15_angstrom": {"O1": [7.49, 7.31, 1.78], "O2": [7.57, 8.39, 5.34], "O4": [2.62, 8.09, 9.64], "O13": [8.46, 6.08, 10.38], "O20": [3.64, 3.23, 7.56], "O25": [3.37, 6.78, 1.74], "O28": [8.39, 3.08, 1.58], "O29": [2.06, 2.44, 10.75], "O32": [1.66, 6.39, 0.09], "O34": [6.86, 7.77, 9.44], "O37": [6.31, 9.28, 7.55], "O38": [5.78, 7.42, 3.76], "O39": [5.83, 9.85, 2.24], "O43": [7.9, 2.26, 9.59], "O45": [4.86, 6.44, 9.17], "O49": [8.33, 5.93, 4.01], "O51": [6.77, 4.92, 0.45], "O52": [4.03, 0.72, 0.59], "O58": [5.21, 7.65, 0.66], "O59": [10.62, 6.59, 1.33], "O61": [10.23, 6.15, 8.4], "O62": [3.83, 5.54, 4.19], "O65": [3.56, 4.66, 10.18], "O67": [9.91, 3.92, 3.29], "O68": [1.48, 7.8, 3.24], "O69": [10.22, 3.99, 10.61], "O72": [6.53, 1.5, 1.09], "Ti76": [3.51, 6.85, -0.15], "Ti77": [0.76, 3.03, 0.85], "Ti88": [3.93, 3.41, 0.42], "Ti91": [1.59, 6.32, 2.1], "Ti95": [9.13, 6.68, 7.18], "Ti98": [7.18, 3.08, 0.22], "Ti99": [10.28, 5.77, 10.2], "Ti100": [4.86, 8.34, 2.4], "Ti104": [6.86, 6.78, 0.1], "Ce108": [8.79, 5.33, 1.81]}}]}